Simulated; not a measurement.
{"material": "amorphous Si₅₄Al₄₆ oxide", "family": "silicate glasses and oxynitrides", "design": {"base": "Si", "second": "Al", "second_percent": 46, "third": null, "third_percent": 0, "fourth": null, "fourth_percent": 0, "nitrogen": 0}, "nominal_atomic_percent": {"Al": 16.61, "O": 63.9, "Si": 19.49}, "method": "One cell of this glass, which learned potentials quenched from the melt and DFT then relaxed. One cell's values scatter about the glass's. Springs kept the hot anions from pairing. So fast a quench leaves more disorder than a real glass has, and the composition may really crystallise or unmix. VASP then calculated the cells in r²SCAN+rVV10 at one k-point, without spin. A cell counts as relaxed if no force is over 0.15 eV/Å. A learned potential proposes how the ions follow a strain or a field, and directions in which it slides are pinned. That can leave one cell's modulus a fifth too high. The moduli are Voigt's averages, an upper bound. Neighbours are counted within 1.32 times the cation's usual distance to its three nearest anions, and their means are over the cations. The mean bond length averages each kind of bond's median. The formation energy is from the elements' crystals and molecules, whose runs had their own cutoff and k-meshes, with no correction. The electrons' responses are plain r²SCAN's. The spectrum is of independent electrons on a finer mesh, with the empty bands raised by HSE06's shift. Tauc's line is fitted where α is 30,000 to 200,000 per cm, and no gap is given where it ends well below the cells' lowest transitions. The index is at 633 nm, from ε∞ in a finite field, with that spectrum's dispersion.", "check_against_measurements": {"summary": "Against measurements on dense films and bulk glasses of oxides and oxynitrides, this method's mean error, and its root-mean-square error in a change, were: density 1% low and 5% (45 cases); Young's modulus 18% low and 21% (29 cases); index 1% high and 3% (34 cases); dielectric constant κ 3% low and 37% (76 cases); Tauc gap 13% low and 23% (31 cases, and 1 with no value). Over amorphous materials of all sorts, they were 1% high and 2% for 50 bond lengths, and 1% high and 13% for 53 coordination numbers. No formation energy or thermal conductivity was compared.", "properties": {"density": {"bar": "met", "least_change_taken_as_resolved": "12%"}, "Young's modulus": {"bar": "missed, with an error in a change of 21% (23% among films), against a bar of 11% and 64% for predicting no change", "least_change_taken_as_resolved": "26%"}, "refractive index": {"bar": "missed, with an error in a change of 4.1% among films, against a bar of 3.5% and 19% for predicting no change", "least_change_taken_as_resolved": "7%"}, "dielectric constant κ": {"bar": "missed, with an error in a change of 37% (45% among films), against a bar of 15% and 90% for predicting no change", "least_change_taken_as_resolved": "57%"}, "Tauc gap": {"bar": "missed, with an error in a change of 23%, against a bar of 9% and 39% for predicting no change", "least_change_taken_as_resolved": "26%"}, "mean bond length": {"bar": "missed, with an error in a change of 2.7% among films, against a bar of 2% and 22% for predicting no change", "least_change_taken_as_resolved": "4%"}, "mean coordination number": {"bar": "missed, with an error in a change of 13% (15% among films), against a bar of 10% and 69% for predicting no change", "least_change_taken_as_resolved": "17%"}}}, "atoms_in_the_cell": {"Al": 16, "O": 62, "Si": 19}, "density_g_per_cm3": 2.617, "youngs_modulus_gpa": 94.002, "mean_coordination": 4.143, "mean_bond_length_angstrom": 1.708, "formation_energy_ev_per_atom": -3.024, "bulk_modulus_gpa": 61.509, "shear_modulus_gpa": 37.743, "failures": [], "structure_from_the_learned_potential": {"cubic_cell_side_angstrom": 10.79, "positions_angstrom": {"Al": [[8.969, 2.027, 2.028], [9.173, 9.846, 2.111], [0.042, 8.343, 3.785], [1.04, 3.753, 1.123], [7.33, 7.578, 1.015], [6.605, 2.771, 0.767], [1.862, 1.246, 5.328], [2.031, 10.382, 9.636], [9.973, 5.366, 2.329], [9.669, 3.817, 10.19], [3.399, 7.778, 9.673], [1.367, 5.277, 9.028], [5.007, 5.432, 8.103], [4.226, 0.643, 6.295], [7.554, 6.92, 7.176], [3.351, 2.077, 0.602]], "O": [[5.565, 1.627, 6.246], [4.446, 7.227, 8.285], [7.795, 0.542, 5.512], [3.916, 6.503, 3.558], [7.236, 3.2, 5.069], [2.406, 4.311, 5.197], [4.624, 5.646, 1.258], [4.979, 2.427, 0.85], [7.815, 10.541, 2.956], [6.026, 4.984, 3.431], [4.454, 9.869, 7.025], [10.462, 8.593, 1.988], [1.304, 10.183, 0.405], [0.98, 2.331, 4.398], [6.224, 7.863, 6.597], [0.452, 6.53, 8.314], [9.479, 2.294, 9.463], [10.326, 8.072, 10.199], [2.135, 4.264, 7.871], [8.717, 7.64, 8.182], [2.822, 3.855, 0.648], [0.624, 4.162, 10.198], [3.465, 0.562, 10.315], [10.118, 0.551, 1.613], [9.836, 3.553, 1.274], [9.76, 0.675, 7.312], [2.406, 8.895, 8.928], [9.271, 1.717, 3.73], [0.77, 4.389, 2.889], [3.422, 0.578, 4.605], [5.906, 10.508, 10.735], [8.699, 4.796, 3.591], [8.071, 9.326, 0.703], [1.112, 10.672, 6.002], [3.843, 9.028, 3.61], [1.623, 7.876, 4.196], [7.383, 3.03, 2.366], [1.656, 10.649, 2.935], [4.488, 4.452, 6.788], [4.041, 0.134, 1.904], [3.644, 7.658, 5.881], [9.044, 5.327, 9.624], [7.197, 3.981, 10.492], [6.241, 7.392, 2.34], [6.792, 5.559, 8.177], [9.809, 9.791, 4.094], [2.697, 6.159, 10.156], [8.87, 6.725, 1.397], [8.368, 6.089, 5.901], [2.971, 2.077, 6.527], [10.064, 6.722, 3.868], [10.613, 4.61, 5.34], [7.74, 2.229, 7.523], [6.814, 6.713, 10.428], [4.076, 8.721, 0.229], [1.207, 0.582, 8.538], [0.404, 6.121, 1.217], [4.655, 4.636, 9.604], [8.06, 0.101, 9.226], [7.779, 1.34, 0.703], [1.605, 1.92, 1.259], [10.764, 9.081, 7.755]], "Si": [[1.02, 3.918, 4.457], [7.439, 5.405, 9.727], [8.788, 1.345, 8.397], [10.304, 7.394, 0.83], [0.344, 10.607, 7.416], [7.485, 10.704, 10.705], [5.221, 6.193, 2.665], [3.257, 10.451, 3.255], [7.237, 3.974, 3.677], [10.262, 7.775, 8.561], [4.4, 10.268, 0.413], [0.96, 0.41, 1.543], [4.711, 8.269, 6.934], [3.201, 7.718, 4.344], [3.767, 5.061, 0.054], [8.693, 0.29, 4.217], [7.097, 1.911, 6.075], [3.032, 3.793, 6.634], [9.443, 5.615, 4.897]]}}, "structure_relaxed_by_dft": {"cubic_cell_side_angstrom": 10.749, "positions_angstrom": {"Al": [[8.935, 2.026, 2.029], [9.119, 9.819, 2.11], [0.001, 8.308, 3.8], [1.033, 3.773, 1.127], [7.29, 7.556, 1.019], [6.577, 2.74, 0.751], [1.887, 1.226, 5.252], [2.018, 10.341, 9.611], [9.915, 5.352, 2.319], [9.649, 3.798, 10.147], [3.396, 7.75, 9.642], [1.367, 5.27, 8.984], [4.981, 5.401, 8.06], [4.205, 0.651, 6.308], [7.503, 6.888, 7.141], [3.325, 2.101, 0.572]], "O": [[5.537, 1.642, 6.422], [4.436, 7.186, 8.267], [7.695, 0.539, 5.514], [3.866, 6.458, 3.545], [7.129, 3.175, 5.046], [2.391, 4.304, 5.163], [4.612, 5.655, 1.235], [4.951, 2.405, 0.858], [7.75, 10.504, 2.949], [5.982, 4.962, 3.406], [4.408, 9.82, 6.996], [10.405, 8.567, 2.003], [1.288, 10.144, 0.415], [0.99, 2.306, 4.334], [6.178, 7.82, 6.541], [0.447, 6.509, 8.249], [9.517, 2.264, 9.433], [10.287, 8.054, 10.151], [2.142, 4.252, 7.841], [8.671, 7.621, 8.129], [2.812, 3.859, 0.658], [0.635, 4.163, 10.158], [3.443, 0.563, 10.296], [10.085, 0.558, 1.641], [9.796, 3.548, 1.268], [9.776, 0.708, 7.211], [2.394, 8.858, 8.898], [9.203, 1.719, 3.742], [0.755, 4.391, 2.881], [3.488, 0.602, 4.585], [5.897, 10.486, 10.598], [8.65, 4.752, 3.578], [8.04, 9.294, 0.687], [1.182, 10.599, 5.952], [3.831, 8.971, 3.659], [1.581, 7.836, 4.192], [7.343, 3.003, 2.344], [1.701, 10.628, 2.94], [4.484, 4.438, 6.728], [4.113, 0.088, 1.916], [3.583, 7.572, 5.895], [9.017, 5.303, 9.575], [7.171, 3.953, 10.443], [6.211, 7.385, 2.355], [6.76, 5.534, 8.142], [9.734, 9.751, 4.118], [2.681, 6.143, 10.105], [8.83, 6.698, 1.396], [8.297, 6.018, 5.887], [2.945, 2.072, 6.484], [9.997, 6.681, 3.867], [10.548, 4.548, 5.334], [7.791, 2.289, 7.491], [6.79, 6.687, 10.39], [4.092, 8.679, 0.23], [1.219, 0.584, 8.496], [0.411, 6.108, 1.217], [4.629, 4.595, 9.554], [8.08, 0.101, 9.139], [7.768, 1.327, 0.68], [1.603, 1.928, 1.257], [10.716, 9.058, 7.7]], "Si": [[1.006, 3.893, 4.434], [7.411, 5.378, 9.685], [8.822, 1.356, 8.334], [10.267, 7.379, 0.827], [0.382, 10.569, 7.352], [7.481, 10.664, 10.613], [5.183, 6.182, 2.658], [3.306, 10.404, 3.257], [7.182, 3.943, 3.654], [10.218, 7.754, 8.512], [4.417, 10.233, 0.405], [0.97, 0.42, 1.56], [4.668, 8.222, 6.908], [3.154, 7.66, 4.353], [3.755, 5.051, 0.046], [8.615, 0.291, 4.228], [7.047, 1.926, 6.103], [3.026, 3.779, 6.594], [9.383, 5.563, 4.891]]}}, "run_times": ["melt and quench on the learned potential PET-MAD-S 1.6, 3 runs (97 atoms): 6,291 to 6,544 s each on 4 vCPUs (AMD EPYC).", "r²SCAN+rVV10 relaxation in VASP, 6 runs (97 atoms): 187 to 283 s each on 16 vCPUs (AMD EPYC, Intel Xeon).", "r²SCAN response to a field in VASP, 4 runs (97 atoms): 554 to 899 s each on 16 vCPUs (AMD EPYC, Intel Xeon).", "r²SCAN+rVV10 force constants in VASP, 4 runs (97 atoms): 357 to 645 s each on 16 vCPUs (AMD EPYC, Intel Xeon).", "r²SCAN+rVV10 elastic constants in VASP, 6 runs (97 atoms): 476 to 868 s each on 16 vCPUs (AMD EPYC, Intel Xeon).", "HSE06 levels in VASP, 4 runs (97 atoms): 97 to 128 s each on 16 vCPUs (AMD EPYC).", "r²SCAN optical spectrum in VASP, 4 runs (97 atoms): 297 to 627 s each on 16 vCPUs (AMD EPYC, Intel Xeon).", "melt and quench on the learned potential PET-MAD-S 1.6 (with VASP's single points, to correct its pressure), 3 runs (97 atoms): 6,417 to 6,493 s each on 4 vCPUs (AMD EPYC).", "r²SCAN response to a field in VASP (again, by damped steps, as the Born charges had missed their sum rule), 2 runs (97 atoms): 1,303 to 1,658 s each on 16 vCPUs (AMD EPYC)."]}